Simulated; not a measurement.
{"property": "hyperfine couplings of a paramagnetic defect, as ESR and ENDOR would see them", "host": "4H-SiC", "formula": "SiC", "defect": "Ga on a site of Si next to Si on a site of C", "symbol": "Ga_Si–Si_C", "charge": 0, "spin_S": "1/2", "lies_on": "the hexagonal site of Si and the quasi-cubic site of C", "method": "Every coupling is calculated by DFT, and not measured, in the plane-wave PAW program VASP 6.6.1 (a patched build), with the tensors as in Szász, Hornos, Marsman and Gali (Phys. Rev. B 88, 075202). Each is under its method's name: the screened hybrid HSE06; DD-PBE0, an unscreened hybrid with a share of 1/ε∞ = 0.151 of exact exchange (with ε∞ from r²SCAN in our DFT code); the meta-GGA r²SCAN; or the GGA PBEsol. With less exact exchange a trapped carrier tends to spread further. The cell has 160 sites, on r²SCAN's lattice from our DFT code, with the Γ point alone, a cutoff of 405 eV and the PAW files C, Ga_d_GW and Si_GW. The starting structure and the spin came from an earlier search over sites, shapes and spins, in r²SCAN and HSE06 in our DFT code. HSE06 relaxed it at that spin, aiming at forces under 0.05 eV/Å. Each method was then made self-consistent at that one structure and spin, from HSE06's orbitals. To show the one k-point's error, which is probably smaller in the hybrids, PBEsol was also run on a 2×2×2 Monkhorst–Pack mesh. The contact term includes VASP's perturbative term for the core's polarisation at C, which VASP finds with a GGA's potential in every method. It leaves out the frozen core's polarisation at Ga and Si. The calculation is scalar-relativistic, with no spin–orbit coupling, and so has no g shift and no orbital term. It has no vibrations either. Nuclear spins, moments and abundances are from EasySpin's table, after Stone (IAEA INDC(NDS)-0658 and 0650).", "lab_check": "For nuclei other than transition-metal guests' own, the method passed its check against 73 measured couplings of 45 centres: HSE06's median error in a coupling's size was 7%, with 65 within 30%. DD-PBE0's was 7%, r²SCAN's 10% and PBEsol's 19%. HSE06's median error in 16 measured quadrupole couplings' sizes was 8%, and 58 of 71 centres had the point group of their source's model. Signs weren't checked, and many of the measured values were read from abstracts or from others' tables. Another 8 measured centres have no finished calculation.", "known_error": "In tests in HSE06 on a few centres, the largest coupling of the atom with the most spin changed by up to 7% in a cell twice as large (5 centres, in SiC, AlN, Si₃N₄ and HfO₂), by up to 3% with a higher cutoff and finer grids (9 centres), and by under 1% when relaxed further (10). In the first two of those tests, weaker couplings changed by up to 11% and 6%. All of those were at the Γ point. For five more centres in smaller cells of InGaZnO₄, In₂O₃ and ZnO, three of them at a mean-value point, the higher cutoff and finer grids changed none by over 4%. In narrower gaps the spin reaches further, and the errors are larger: for Se⁺ in Si, in PBEsol, 512 sites on a mesh changed the nearest Si's coupling by about 20%, and a weaker one by over a factor of two. Each PAW file was tested on a few small radicals or free ions, against all-electron X2C in PySCF in the same functional, with the coupling's operator by our own code. Each isotope below has VASP's error in a for the worst test with s-like spin, and for the worst with pure p or d spin, whose a comes from polarisation alone, where there was such a test. Those errors are percentages of the all-electron HSE06 value, and a positive one lies on the side away from zero. With p or d spin, much of r²SCAN's and PBEsol's difference from HSE06 in a is this error in the core's treatment, so b and the atoms' spins compare the functionals more fairly. The field gradients weren't tested in that way. Quadrupole couplings of B, Zn, Ga, Ge and In may be somewhat off. Searching 61 defects again, with three times the random moves, found a lower state at 7 of their 183 stable charges (4%).", "definitions": "Couplings are for H = S·A·I, with the state's whole spin S, and include the sign of the isotope's magnetic moment. The isotropic part a is the contact term. The axial part b is half of the dipolar principal value of largest size, so an axial tensor has a + 2b along its axis and a − b across it. At g = 2, 28.0 MHz splits a line by 1 mT. Vzz is the electric field gradient's principal value of largest size, and η is |Vxx − Vyy|/|Vzz|. In the methods other than HSE06, b and Vzz are from the principal values whose axes lie nearest to HSE06's. An atom's spin is the net spin, in electrons, of all the space that is nearer to it than to any other atom, so a vacancy's is shared among its neighbours. The parts by angular momentum are those within its PAW sphere, which misses much of a diffuse orbital and can take in some of a neighbour's. Places are in Å from the defect's middle. They and the axes are in the Cartesian frame of the primitive cell below. A small v is a vacancy.", "notes": ["In PBEsol the spin has clearly less symmetry than the point group given, so the values there are means over unlike nuclei or directions."], "structure_in_HSE06": {"in_words": "One Ga lies 0.36 Å from a 4-fold site of Si, with 3 C at 1.95 to 1.96 Å and 1 Si at 2.29 Å. One Si lies on a 4-fold site of C, with 3 Si at 2.15 to 2.16 Å and 1 Ga at 2.29 Å. Those two atoms are 2.29 Å apart.", "atoms_as_element_x_y_z_spin": ["Ga 0.01 1.07 0.40 0.16", "Si -0.01 -1.07 -0.40 0.35", "C 0.00 0.74 2.33 0.04", "C 1.67 1.70 -0.41 0.07", "C -1.66 1.68 -0.42 0.07", "Si -1.77 -2.04 0.37 0.02", "Si 0.00 -1.02 -2.56 0.01", "Si 1.77 -2.02 0.38 0.02"]}, "spin_on_all_atoms_by_element": {"HSE06": {"C": 0.38, "Ga": 0.16, "Si": 0.47}, "DD-PBE0": {"C": 0.39, "Ga": 0.15, "Si": 0.46}, "r²SCAN": {"C": 0.4, "Ga": 0.15, "Si": 0.45}, "PBEsol": {"C": 0.42, "Ga": 0.14, "Si": 0.44}, "PBEsol on the mesh": {"C": 0.4, "Ga": 0.14, "Si": 0.46}}, "isotopes": {"²⁹Si": {"I": "1/2", "γ/2π_MHz/T": -8.465, "natural_abundance_percent": 4.6832, "tests_on_radicals": {"with s-like spin": {"all_electron_a_in_HSE06_MHz": -416, "VASP's_error_percent": {"HSE06": 1, "r²SCAN": -5, "PBEsol": 2}}, "with pure p spin": {"all_electron_a_in_HSE06_MHz": -145, "VASP's_error_percent": {"HSE06": 3, "r²SCAN": -15, "PBEsol": 8}}, "VASP's_error_in_b_in_HSE06_percent": -1}}, "⁶⁹Ga": {"I": "3/2", "γ/2π_MHz/T": 10.248, "Q_barn": 0.171, "natural_abundance_percent": 60.108, "tests_on_radicals": {"with s-like spin": {"all_electron_a_in_HSE06_MHz": 1783, "VASP's_error_percent": {"HSE06": -1, "r²SCAN": -3, "PBEsol": 0}}, "with pure p spin": {"all_electron_a_in_HSE06_MHz": -310, "VASP's_error_percent": {"HSE06": 22, "r²SCAN": 31, "PBEsol": 5}}, "VASP's_error_in_b_in_HSE06_percent": -2}}, "¹³C": {"I": "1/2", "γ/2π_MHz/T": 10.708, "natural_abundance_percent": 1.07, "tests_on_radicals": {"with s-like spin": {"all_electron_a_in_HSE06_MHz": 288, "VASP's_error_percent": {"HSE06": 1, "r²SCAN": 9, "PBEsol": 5}}, "with pure p spin": {"all_electron_a_in_HSE06_MHz": 83.2, "VASP's_error_percent": {"HSE06": 5, "r²SCAN": 40, "PBEsol": 19}}, "VASP's_error_in_b_in_HSE06_percent": 3}}}, "about_the_shells": "No symmetry was imposed on the runs. The approximate point group has those of the crystal's operations that keep the nearby atoms within 0.07 Å (0.2 Å in a flexible network, if its bonds match), and the main spins and their couplings within 15%, in HSE06 or on a mesh if one was run. Spins and tensors are averaged over it, since the supercell and its k-point often have less symmetry than the defect. Where they split like nuclei by more than that, the group found is too low. A shell is the nuclei of one element that lie about as far from the defect's middle and whose principal values match within about 5% of the largest, by symmetry or by chance. Its values are their mean, and its place, neighbours and axis are those of one of them. Only the defect's own atoms, those with the most spin and the most strongly coupled are given, and none that lies nearly as close to the defect's image in the next cell. The values are for one frozen structure, whose spin can be gathered on fewer atoms than ESR finds. A real centre that hops or tunnels between like distortions shows their average, and one on another of the host's sites may differ.", "approximate_point_group": "Cs", "shells": [{"nucleus": "²⁹Si", "count": 1, "role": "the defect's own and the one with the most spin in HSE06", "place_Å": "-0.01 -1.07 -0.40", "neighbours": "3 Si at 2.15 to 2.16 Å and 1 Ga at 2.29 Å", "spin_on_each_atom": {"HSE06": 0.354, "DD-PBE0": 0.339, "r²SCAN": 0.34, "PBEsol": 0.301, "PBEsol on the mesh": 0.311}, "spin_in_its_sphere_in_HSE06": {"s": 0.008, "p": 0.175, "d": 0.005}, "isotropic_a_MHz": {"HSE06": -42.9, "DD-PBE0": -38.9, "r²SCAN": -58.0}, "axial_b_MHz": {"HSE06": -56.2, "DD-PBE0": -53.9, "r²SCAN": -53.8, "PBEsol": -47.6, "PBEsol on the mesh": -49.2}, "principal_values_in_HSE06_MHz": [-155, 13.8, 12.7], "axis_of_b_in_HSE06": "0.00 0.97 0.26"}, {"nucleus": "⁶⁹Ga", "count": 1, "role": "the defect's own", "place_Å": "0.01 1.07 0.40", "from_the_nearest_atom_with_the_most_spin_Å": 2.29, "neighbours": "3 C at 1.95 to 1.96 Å and 1 Si at 2.29 Å", "spin_on_each_atom": {"HSE06": 0.159, "DD-PBE0": 0.152, "r²SCAN": 0.148, "PBEsol": 0.14, "PBEsol on the mesh": 0.145}, "spin_in_its_sphere_in_HSE06": {"p": 0.114, "d": 0.02}, "axial_b_MHz": {"HSE06": 74.4, "DD-PBE0": 72.1, "r²SCAN": 72.2, "PBEsol": 66.1, "PBEsol on the mesh": 68.3}, "principal_values_in_HSE06_MHz": [-134, -132, 90.1], "axis_of_b_in_HSE06": "0.00 0.96 0.29", "quadrupole_coupling_eQVzz/h_MHz": {"HSE06": 51.0, "DD-PBE0": 48.9, "r²SCAN": 47.5, "PBEsol": 43.9, "PBEsol on the mesh": 46.0}, "η_in_HSE06": 0.05}, {"nucleus": "¹³C", "count": 2, "place_Å": "-1.66 1.68 -0.42", "from_the_nearest_atom_with_the_most_spin_Å": 3.21, "neighbours": "3 Si at 1.86 to 1.87 Å and 1 Ga at 1.96 Å", "spin_on_each_atom": {"HSE06": 0.07, "DD-PBE0": 0.07, "r²SCAN": 0.072, "PBEsol": 0.07, "PBEsol on the mesh": 0.063}, "spin_in_its_sphere_in_HSE06": {"s": 0.003, "p": 0.04}, "isotropic_a_MHz": {"HSE06": 11.9, "r²SCAN": 16.4, "PBEsol": 7.39, "PBEsol on the mesh": 9.3}, "core's_part_of_a_in_HSE06_MHz": -8.32, "axial_b_MHz": {"HSE06": 7.7, "DD-PBE0": 7.7, "r²SCAN": 8.04, "PBEsol": 7.43, "PBEsol on the mesh": 6.52}, "principal_values_in_HSE06_MHz": [27.3, 4.25, 4.14], "axis_of_b_in_HSE06": "-0.47 0.88 0.00"}, {"nucleus": "¹³C", "count": 2, "place_Å": "-1.57 -3.76 -0.36", "from_the_nearest_atom_with_the_most_spin_Å": 3.11, "neighbours": "4 Si at 1.87 to 1.90 Å", "spin_on_each_atom": {"HSE06": 0.046, "DD-PBE0": 0.047, "r²SCAN": 0.05, "PBEsol": 0.05, "PBEsol on the mesh": 0.042}, "spin_in_its_sphere_in_HSE06": {"s": 0.003, "p": 0.027}, "isotropic_a_MHz": {"r²SCAN": 14.2, "PBEsol": 7.08, "PBEsol on the mesh": 9.73}, "core's_part_of_a_in_HSE06_MHz": -5.69, "axial_b_MHz": {"HSE06": 5.12, "DD-PBE0": 5.23, "r²SCAN": 5.55, "PBEsol": 5.34, "PBEsol on the mesh": 4.33}, "principal_values_in_HSE06_MHz": [20.4, 5.21, 4.92], "axis_of_b_in_HSE06": "0.31 0.94 0.11"}, {"nucleus": "¹³C", "count": 1, "place_Å": "0.00 0.74 2.33", "from_the_nearest_atom_with_the_most_spin_Å": 3.28, "neighbours": "3 Si at 1.85 to 1.86 Å and 1 Ga at 1.95 Å", "spin_on_each_atom": {"HSE06": 0.041, "DD-PBE0": 0.04, "r²SCAN": 0.041, "PBEsol": 0.04, "PBEsol on the mesh": 0.049}, "spin_in_its_sphere_in_HSE06": {"s": 0.002, "p": 0.022}, "isotropic_a_MHz": {"r²SCAN": 8.73, "PBEsol": 3.2, "PBEsol on the mesh": 5.22}, "core's_part_of_a_in_HSE06_MHz": -4.6, "axial_b_MHz": {"HSE06": 4.63, "DD-PBE0": 4.56, "r²SCAN": 4.82, "PBEsol": 4.3, "PBEsol on the mesh": 5.12}, "principal_values_in_HSE06_MHz": [15.4, 1.65, 1.34], "axis_of_b_in_HSE06": "0.00 0.70 0.72"}, {"nucleus": "¹³C", "count": 1, "place_Å": "0.00 -2.85 -2.94", "from_the_nearest_atom_with_the_most_spin_Å": 3.1, "neighbours": "4 Si at 1.87 to 1.89 Å", "spin_on_each_atom": {"HSE06": 0.027, "DD-PBE0": 0.027, "r²SCAN": 0.028, "PBEsol": 0.028, "PBEsol on the mesh": 0.033}, "spin_in_its_sphere_in_HSE06": {"s": 0.002, "p": 0.014}, "isotropic_a_MHz": {"HSE06": 8.19, "DD-PBE0": 7.41, "r²SCAN": 9.97, "PBEsol": 5.92, "PBEsol on the mesh": 7.24}, "core's_part_of_a_in_HSE06_MHz": -2.91, "axial_b_MHz": {"HSE06": 2.82, "DD-PBE0": 2.85, "r²SCAN": 3.01, "PBEsol": 2.84, "PBEsol on the mesh": 3.42}, "principal_values_in_HSE06_MHz": [13.8, 5.48, 5.26], "axis_of_b_in_HSE06": "0.00 0.85 0.53"}, {"nucleus": "¹³C", "count": 2, "place_Å": "-3.09 4.30 -0.37", "from_the_nearest_atom_with_the_most_spin_Å": 6.19, "neighbours": "4 Si at 1.86 to 1.89 Å", "spin_on_each_atom": {"HSE06": 0.027, "DD-PBE0": 0.028, "r²SCAN": 0.03, "PBEsol": 0.031, "PBEsol on the mesh": 0.023}, "spin_in_its_sphere_in_HSE06": {"s": 0.002, "p": 0.017}, "isotropic_a_MHz": {"PBEsol": 5.66, "PBEsol on the mesh": 10.5}, "core's_part_of_a_in_HSE06_MHz": -3.51, "axial_b_MHz": {"HSE06": 3.16, "DD-PBE0": 3.3, "r²SCAN": 3.49, "PBEsol": 3.56, "PBEsol on the mesh": 2.37}, "principal_values_in_HSE06_MHz": [12.8, 3.32, 3.26], "axis_of_b_in_HSE06": "-0.59 0.80 -0.10"}, {"nucleus": "²⁹Si", "count": 2, "place_Å": "-1.77 -2.04 0.37", "from_the_nearest_atom_with_the_most_spin_Å": 2.15, "neighbours": "3 C at 1.87 to 1.88 Å and 1 Si at 2.15 Å", "spin_on_each_atom": {"HSE06": 0.021, "DD-PBE0": 0.022, "r²SCAN": 0.019, "PBEsol": 0.023, "PBEsol on the mesh": 0.022}, "spin_in_its_sphere_in_HSE06": {"p": 0.005, "d": 0.005}, "isotropic_a_MHz": {"HSE06": 6.75, "r²SCAN": 5.53, "PBEsol": 4.5, "PBEsol on the mesh": 3.06}, "axial_b_MHz": {"HSE06": -2.82, "DD-PBE0": -2.81, "r²SCAN": -2.65, "PBEsol": -2.8, "PBEsol on the mesh": -2.2}, "principal_values_in_HSE06_MHz": [9.92, 9.23, 1.11], "axis_of_b_in_HSE06": "0.77 0.57 -0.28"}], "agreement_between_methods": {"about": "Each is against HSE06. The overlap is 1 − Σ|s − s′|/Σ(|s| + |s′|) over all atoms, and is 1 where their spins are the same. The counts and the mean are over the shells above that have a principal value of 5 MHz or more in HSE06, and the mean is of the changes' sizes, in the principal value whose axis lies nearest to that of HSE06's largest.", "DD-PBE0": {"overlap_of_the_atoms'_spins": 0.98, "shells_with_the_same_sign_of_a": "8 of 8", "same_strongest_shell": true, "mean_change_in_the_largest_principal_value_percent": 5}, "r²SCAN": {"overlap_of_the_atoms'_spins": 0.97, "shells_with_the_same_sign_of_a": "8 of 8", "same_strongest_shell": true, "mean_change_in_the_largest_principal_value_percent": 16}, "PBEsol": {"overlap_of_the_atoms'_spins": 0.93, "shells_with_the_same_sign_of_a": "8 of 8", "same_strongest_shell": true, "mean_change_in_the_largest_principal_value_percent": 18}}, "host_crystal": {"space_group": "P6_3mc", "primitive_cell_Å": ["3.0779 0.0000 0.0000", "-1.5390 2.6655 0.0000", "0.0000 0.0000 10.0772"], "supercell_matrix": [[0, 4, 0], [2, -1, -1], [-5, -2, 0]], "nearest_image_Å": 12.3}, "run_times": ["a rough start in PBEsol or PBEsol+U, an HSE06 relaxation, and the couplings in HSE06 and then in the three other methods, and in PBEsol on a mesh, in VASP (160 atoms): 2,611 s on 16 vCPUs (Intel Xeon)."]}